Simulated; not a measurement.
{"formula": "Mo3S4", "space_group": "P-1", "property": "surface energy and work function", "of": {"face": "(0 1 0)", "terminations": ["S, with S at 0.09 Å, 2 Mo at 1.64 Å and 2 Mo at 1.83 Å beneath it as cut", "S, with S at 0.10 Å, 2 Mo at 1.68 Å and S at 2.88 Å beneath it as cut"]}, "method": {"name": "r²SCAN on a slab", "program": "dft", "known_error": "In our r²SCAN tests on four faces of Fe and Ni, work functions were 0.25 to 1.0 eV too low, and Fe's mean surface energy matched measurement; other magnets' are untested."}, "notes": ["Those differ slightly, which adds to the error of any difference between the runs, and can by itself fail a check.", "The slab was started in the crystal's magnetic order, and no other was tried at the face.", "The surface stress is rough: in our test on one face of a metal, it went from 0.8 to 1.9 N/m with the mesh and the thickness.", "The cut isn't flat, but goes round some atoms.", "The cut breaks 20.6 Mo–S (2.42 to 2.66 Å) and 5.2 Mo–Mo (3.08 to 3.09 Å) bonds per nm², for the two new faces together.", "The slab's two sides differ, so its energy and stress are their means, and any pair of numbers is in the order of the terminations.", "The slab is bare and stoichiometric. A learned potential (PET-OMat) chose its cut and starting positions, from which r²SCAN relaxed it, with its middle held. A reconstruction may have been missed, and no other thickness was tried.", "The remaining notes are on the crystal's structure and ground state.", "The measured crystal that matches it was made under high pressure, and may be only metastable at normal pressure.", "A real form can lie above another if it is made at high pressure or temperature. DFT can also misrank two forms, as r²SCAN puts rutile above anatase, and hcp Co above bcc."], "caution": "Some of these results are doubtful; see the notes after them.", "values": {"mean_surface_energy_J_per_m2": 1.18, "work_function_eV": [4.89, 5.49], "mean_tensile_surface_stress_averaged_over_directions_N_per_m": 0.9, "outer_atoms_move_out_from_slab_middle_A": [{"S": -0.14}, {"S": -0.12}]}, "structure": {"cell": {"a": 6.394, "b": 6.653, "c": 6.833, "alpha": 104.18, "beta": 117.53, "gamma": 103.95}, "sites": [["Mo", "2i", 0.0155, 0.0136, 0.3074], ["Mo", "2i", 0.2876, 0.5017, 0.0057], ["Mo", "2i", 0.4428, 0.9815, 0.6766], ["S", "2i", 0.0115, 0.705, 0.4301], ["S", "2i", 0.0579, 0.7689, 0.9769], ["S", "2i", 0.4475, 0.2143, 0.0324], ["S", "2i", 0.4622, 0.2788, 0.5464]], "relaxed_in": "r²SCAN", "starting_structure": "a measured one from the Crystallography Open Database", "slab": {"atoms": 56, "thickness_A": 11.8, "surface_cell": {"a": 6.87, "b": 11.31, "gamma": 94.3}}}, "ground_state": {"method": "r²SCAN", "program": "dft", "energy_above_hull_meV_per_atom": 74, "magnetic_order": "antiferromagnetic"}, "notes_on_the_results": {"notes": ["Relaxing moves S atoms by up to 1.6 Å, so the values are of a face that has rearranged, and may no longer end as it was cut.", "Another cut of this face gives 1.05 J/m², as the mean of its two sides.", "The remaining notes are on the crystal's structure and ground state.", "Another structure of this formula, a measured one (COD 1539033) in space group R-3, lies 23 meV per atom below the crystal.", "DFT often gives a metal weak moments that the real one lacks, so this one's may not be real."]}, "run_times": {"this_property": ["The learned potential PET-OMat, first guess at the structure, which DFT may not use (28 atoms): 10 s on 4 vCPUs (AMD EPYC).", "The learned potential PET-OMat, screening and relaxations of candidate slabs, 4 runs: from 57 s (at most 96 atoms, 1 face) to 3.0 min (at most 148 atoms, 5 faces) on 16 vCPUs (AMD EPYC), summing to 7.5 min.", "r²SCAN relaxation in a fixed cell, 2 runs (56 atoms, 20 k-points, spin-polarised, cell with vacuum, 6 steps): 20 to 21 min each on 16 vCPUs.", "r²SCAN relaxation in a fixed cell (56 atoms, 24 k-points, spin-polarised, cell with vacuum, 9 steps): 3.9 h on 32 vCPUs (Intel Xeon).", "r²SCAN single point, 8 runs: from 53 s (56 atoms, 42 k-points, cell with vacuum) to 6.0 min (56 atoms, 40 k-points, spin-polarised, cell with vacuum) on 16 vCPUs (AMD EPYC), summing to 19 min.", "r²SCAN relaxation in a fixed cell, with its SCF unconverged (56 atoms, 24 k-points, spin-polarised, cell with vacuum): 51 min on 16 vCPUs (AMD EPYC).", "r²SCAN relaxation in a fixed cell, 3 runs (56 atoms, 24 k-points, spin-polarised, cell with vacuum): from 4.7 min (13 steps) to 6.1 min (11 steps) on 16 vCPUs, summing to 16 min.", "Together these used 159 vCPU-hours.", "These runs were for 4 cuts of its faces together."]}}